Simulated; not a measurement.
{"formula": "NaBaYWO6", "space_group": "F-43m", "property": "effective masses", "method": {"name": "r²SCAN without spin–orbit coupling or phonons, as the bare bands' conductivity masses, averaged over each edge's carriers at 300 K", "program": "The DFT code and BoltzTraP2 26.3.1", "known_error": "In our tests against HSE06 with spin–orbit coupling, r²SCAN's mean masses were 8% off for the electrons of 12 semiconductors and 13% off for the holes of nine, which were mostly too light."}, "notes": ["The distance to the next band is the least at one k-point, among the states within 0.1 eV of the edge.", "The remaining notes are on the crystal's structure and ground state.", "The gap in r²SCAN is typically 20 to 30% too narrow, by our tests."], "structure": {"cell": {"a": 8.3}, "sites": [["Na", "4a", 0, 0, 0], ["Ba", "4b", 0.5, 0.5, 0.5], ["Y", "4c", 0.25, 0.25, 0.25], ["W", "4d", 0.75, 0.75, 0.75], ["O", "24g", 0.5186, 0.25, 0.25]], "relaxed_in": "r²SCAN", "starting_structure": "a calculated one from the Materials Project"}, "values": {"electron_mass_mₑ": 0.7, "electron_density_of_states_mass_mₑ": 3.0, "effective_density_of_conduction_states_at_300_K_per_cm3": 1.3e+20, "conduction_bottom_at": "X", "distance_to_the_next_conduction_band_eV": 0.08, "hole_mass_mₑ": 2.4, "hole_density_of_states_mass_mₑ": 9.5, "effective_density_of_valence_states_at_300_K_per_cm3": 7.4e+20, "valence_top_at": "Γ", "distance_to_the_next_valence_band_eV": 0.0}, "ground_state": {"method": "r²SCAN", "program": "dft", "energy_above_hull_meV_per_atom": 44, "magnetic_order": "none"}, "notes_on_the_results": {"notes": ["Three bands meet at the valence top, to within 5 meV."]}, "run_times": {"this_property": ["r²SCAN single point with band energies, 3 runs (10 atoms, 4×4×4 k-mesh): from 11 s (bands at 72 k-points) to 14 s (bands at 108 k-points) on 4 vCPUs, summing to 37 s.", "r²SCAN single point with band energies, 3 runs (10 atoms, 4×4×4 k-mesh): from 7 s (bands at 195 k-points) to 24 s (bands at 320 k-points) on 16 vCPUs, summing to 45 s.", "BoltzTraP2, band interpolation and Boltzmann transport (10 atoms, 6 bands, 371 irreducible k-points): 15 s on 4 vCPUs (AMD EPYC).", "Together these used 15 vCPU-minutes."]}}